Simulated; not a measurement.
{"formula": "La2Rh3Sb2", "space_group": "I2_13", "property": "relaxed structure and formation energy", "method": {"name": "r²SCAN", "program": "dft", "known_error": "On compounds other than oxides and halides in our tests, it missed measured formation enthalpies by 0.06 eV per atom and volumes by 1.6% on average. Its competing phases and elements may have used any of our builds. Put on one zero, their energies agreed within 0.13 meV per atom in nine of ten, but about one magnetic run in fifty ended in another state."}, "notes": ["A learned potential took the relaxation's first steps, and DFT finished it. No distortion of lower symmetry was looked for, except any that an order of spins or orbitals brings, so the crystal may be unstable against one.", "The values with spin–orbit coupling rest on a further run, with no atom moved. All the others leave it out.", "The hull is built from a list of measured and predicted phases of these elements, in the same method. Most of those were relaxed by a learned potential and then loosely by DFT, which in a few left the potential's cell as it was.", "In our tests the cohesive energies of 22 transition metals missed by 0.4 eV per atom on average, and a compound carries its elements' errors in proportion.", "The states at the Fermi level are averaged over about 0.1 eV.", "The formation energy is relative to double hcp La, fcc Rh and rhombohedral Sb.", "Our list of phases has no other structure of this formula, so none was compared."], "structure": {"cell": {"a": 8.726}, "sites": [["La", "8a", 0.0046, 0.0046, 0.0046], ["Rh", "12b", 0.2226, 0, 0.25], ["Sb", "8a", 0.2882, 0.2882, 0.2882]], "relaxed_in": "r²SCAN", "before_relaxation": {"source": "a calculated one from the Alexandria database", "space_group": "I2_13", "cell": {"a": 8.742}, "sites": [["La", "8a", 0.0049, 0.0049, 0.0049], ["Rh", "12b", 0.2271, 0, 0.25], ["Sb", "8a", 0.2906, 0.2906, 0.2906]]}}, "values": {"formation_energy_eV_per_atom": -0.943, "energy_above_hull_meV_per_atom": 24, "cohesive_energy_eV_per_atom": 5.13, "band_gap_eV": 0.0, "states_at_fermi_level_per_eV_per_atom": 0.42, "unenhanced_sommerfeld_coefficient_mJ_per_K2_per_mol_of_atoms": 1.0, "density_g_per_cm3": 8.3, "volume_Å3_per_atom": 23.73, "magnetic_order": "none", "formation_energy_with_spin_orbit_eV_per_atom": -0.941, "band_gap_with_spin_orbit_eV": 0.0, "states_at_fermi_level_with_spin_orbit_per_eV_per_atom": 0.43, "dimensions_of_bonding": 3, "is_polar": false, "nearest_neighbours_Å": {"Rh–Sb": 2.6, "La–Rh": 2.86}, "neighbours": {"La": "6 Rh (3 at 2.86 and 3 at 3.26 Å) and 4 Sb (1 at 3.27 and 3 at 3.66 Å) [3 more Sb at 3.99 Å]", "Rh": "2 Sb at 2.60 Å (155° apart), 4 La (2 at 2.86 and 2 at 3.26 Å) and 4 Rh at 2.93 Å", "Sb": "3 Rh at 2.60 Å and 4 La (1 at 3.27 and 3 at 3.66 Å) [3 more La at 3.99 Å]"}, "shortest_distances_of_other_pairs_Å": {"Sb–Sb": 3.76}, "lowest_mixture_of_other_formulas": [{"formula": "LaRhSb", "space_group": "Pnma", "share_of_atoms": 0.571, "formation_energy_eV_per_atom": -1.1, "structure_is_from": "the Materials Project"}, {"formula": "LaRh3Sb2", "space_group": "C2/m", "share_of_atoms": 0.286, "formation_energy_eV_per_atom": -0.821, "structure_is_from": "Alexandria"}, {"formula": "LaRh2", "space_group": "Fd-3m", "share_of_atoms": 0.143, "formation_energy_eV_per_atom": -0.731, "structure_is_from": "the Materials Project"}], "energy_above_that_mixture_meV_per_atom": 24}, "notes_on_the_results": {"notes": ["No lower state came from starting with parallel spins."]}, "run_times": {"relaxation_and_ground_state": ["The learned potential PET-MAD, first guess at the structure, which DFT may not use (14 atoms): 12 s on 4 vCPUs (Intel Xeon).", "r²SCAN single point, 5 runs (14 atoms): from 16 s (3×3×3 k-mesh, spin-polarised) to 35 s (5×5×5 k-mesh, spin-polarised, light settings) on 4 vCPUs (Intel Xeon), summing to 2.2 min.", "r²SCAN relaxation (14 atoms, 5×5×5 k-mesh, 4 steps): 12 s on 16 vCPUs (AMD EPYC).", "r²SCAN single point with band energies (14 atoms, 6×6×6 k-mesh, bands at 59 k-points): 21 s on 16 vCPUs (Intel Xeon).", "r²SCAN single point with density of states (14 atoms, 4×4×4 k-mesh, 8×8×8 k-mesh for the density of states): 35 s on 4 vCPUs (AMD EPYC).", "r²SCAN+SOC single point with density of states (14 atoms, 4×4×4 k-mesh, 8×8×8 k-mesh for the density of states): 37 s on 16 vCPUs (AMD EPYC).", "Together these used 31 vCPU-minutes."]}}